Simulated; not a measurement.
{"formula": "Au2CuAl", "space_group": "C2/m", "property": "orbital make-up of the electronic states", "method": {"name": "r²SCAN, with Löwdin's projections of the states", "program": "our DFT code", "known_error": "In our tests on 61 crystals, our DFT code and VASP agreed within 0.05 eV on a centre and 1 point on a share nine times in ten, but another choice of orbitals often changes a share by 10 to 60% of itself, and typically moves a centre by 0.1 eV, or by 0.3 for an early metal's d and 0.7 for a metal's p."}, "notes": ["Our DFT code projects the states on free atoms' orbitals, made orthogonal by Löwdin's method, and our own script averages over energy, so counts and shares are approximate.", "A shell's centre is the mean energy of the middle 80% of its filled states, over all its element's atoms, and its marks are the means around their 10% and 90% points. Its count includes its share of the bonds, so a formally empty shell has one too.", "Energies are from the Fermi level, and states are counted down to −12 eV, or −17 for Al 3p. A shell may have gaps between its marks, so its centre is a mean and needn't be a level. Weight in a distant band can pull a mark far out, and the centre too.", "Densities of states are of both spins, and are converged to about 5%, except beside narrow peaks and in dips. Those at the Fermi level are averaged over about 0.1 eV, so beside a steep edge they take in its tail.", "These states are calculated without spin–orbit coupling, which would split Au 5d."], "caution": "Some of these results are doubtful; see the notes after them.", "structure": {"cell": {"a": 9.139, "b": 5.869, "c": 4.542, "beta": 96.8}, "sites": [["Au", "8j", 0.1096, 0.2498, 0.2799], ["Cu", "4i", 0.3569, 0, 0.2118], ["Al", "4i", 0.1436, 0, 0.782]], "relaxed_in": "r²SCAN", "starting_structure": "a calculated one from the Alexandria database"}, "values": {"filled_shells": {"Au 5d": {"electrons_per_atom": 9.7, "centre_eV": -5.44, "lower_mark_eV": -7.0, "upper_mark_eV": -3.2}, "Cu 3d": {"electrons_per_atom": 9.8, "centre_eV": -2.88, "lower_mark_eV": -4.7, "upper_mark_eV": -2.2}, "Al 3p": {"electrons_per_atom": 2.6, "centre_eV": -4.56, "lower_mark_eV": -8.3, "upper_mark_eV": -0.7}}, "states_at_the_fermi_level_per_eV_per_atom": 0.25, "mean_states_per_eV_per_atom_in_ranges_from_the_fermi_level": {"−1.5 to 0 eV": 0.32, "−0.3 to 0 eV": 0.28, "0 to 0.3 eV": 0.25, "0 to 1.5 eV": 0.23}, "shares_at_the_fermi_level_percent": {"Al 3p": 33, "Au 5d": 16, "Cu 3d": 9, "the rest": 42}, "states_at_the_fermi_level_per_eV_per_atom_of_its_element": {"Au 5d": 0.078, "Cu 3d": 0.093, "Al 3p": 0.33}}, "ground_state": {"method": "r²SCAN", "program": "our DFT code", "energy_above_hull_meV_per_atom": 9, "magnetic_order": "none"}, "notes_on_the_results": {"notes": ["Within 1.5 eV of the Fermi level the density of states, per eV and atom and averaged over about 0.1 eV, is highest (0.38) at −1.20 eV. Within 1.5 eV of the Fermi level it is lowest (0.22) at +0.55 eV.", "The rest of the states lies in shells that aren't named, such as most elements' outer s, or in no orbital, as between the atoms. At the Fermi level it is so large that the named shells are a poor description. Most metals' empty p shells aren't projected on, so their neighbours' counts and shares take in part of that weight.", "The remaining notes are on the crystal's structure and ground state.", "The crystal lies 9 meV per atom above another structure of this formula, one from the Materials Project in space group Fm-3m."]}, "run_times": {"this_property": ["Our DFT code, r²SCAN single point with density of states (8 atoms, 392 k-points, 2,535-point k-mesh for the density of states): 29 s on 16 vCPUs (Intel Xeon)."]}}